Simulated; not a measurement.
{"formula": "Ca8PtN4", "space_group": "F-43m", "property": "electric field gradients and quadrupole couplings", "method": {"name": "r²SCAN", "program": "dft", "known_error": "In our tests on 74 crystals, 83 quadrupole couplings of various elements lay typically 10% from the measured ones, and within 25% four times in five, though small ones can be far off."}, "notes": ["The gradients are for atoms at rest. Vzz is the tensor's principal value of largest size. A coupling is the size of eQVzz/h, for the isotope's tabulated quadrupole moment Q (Stone, IAEA, INDC(NDS)-0833, 2021). A site's number counts its element's sites in the structure's order.", "Spin–orbit coupling is left out, which can move the gradients at and beside Pt. In our tests it moved some heavy elements' by next to nothing, and Bi's in Bi₂Se₃ by over half.", "The remaining notes are on the crystal's structure and ground state.", "With spin–orbit coupling a gap in r²SCAN is usually too narrow, so it needn't be nearer the real one than the gap without."], "structure": {"cell": {"a": 10.546}, "sites": [["Ca", "16e", 0.1454, 0.1454, 0.1454], ["Ca", "16e", 0.608, 0.608, 0.608], ["Pt", "4a", 0, 0, 0], ["N", "16e", 0.3765, 0.3765, 0.3765]], "relaxed_in": "r²SCAN", "starting_structure": "a calculated one from the Alexandria database"}, "values": {"sites": {"Ca1": {"Vzz_1e21_V_per_m2": 1.84, "asymmetry": 0.0, "isotope": "43Ca", "quadrupole_coupling_size_MHz": 1.81, "highest_NQR_line_MHz": 0.388}, "Ca2": {"Vzz_1e21_V_per_m2": 0.99, "asymmetry": 0.0, "isotope": "43Ca", "quadrupole_coupling_size_MHz": 0.976, "highest_NQR_line_MHz": 0.209}, "Pt": {"Vzz_1e21_V_per_m2": 0.0}, "N": {"Vzz_1e21_V_per_m2": -0.76, "asymmetry": 0.0, "Vzz_axis": "along ⟨111⟩", "isotope": "14N", "quadrupole_coupling_size_MHz": 0.377, "highest_NQR_line_MHz": 0.282}}}, "ground_state": {"method": "r²SCAN", "program": "dft", "energy_above_hull_meV_per_atom": 88, "magnetic_order": "none"}, "notes_on_the_results": {"notes": ["Among the atoms of N, Vzz lies along 4 different directions.", "By Löwdin's projections, N's p orbital along the axis of Vzz holds 1.45 electrons, and the two across it 1.46 each on average. These counts move charge from anions to cations, so they compare only between sites with like neighbours, and to about 0.03 electron. In our tests an imbalance of under 0.2 electron followed the gradient poorly.", "The remaining notes are on the crystal's structure and ground state.", "At its size, the gap in r²SCAN is typically 20 to 40% too narrow, by our tests, and can be under half the real one."]}, "run_times": {"this_property": ["r²SCAN single point with electric field gradients (13 atoms, 5×5×5 k-mesh): 9 s on 4 vCPUs (AMD EPYC).", "r²SCAN single point (13 atoms, 5×5×5 k-mesh): 13 s on 4 vCPUs (AMD EPYC).", "Together these used 88 vCPU-seconds."]}}